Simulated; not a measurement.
{"formula": "Pr2(I2O6)(IO3)4", "space_group": "P2_1/c", "property": "Bader charges", "method": {"name": "r²SCAN, with Bader's analysis of the density", "program": "our DFT code", "known_error": "In our tests on ten compounds of lanthanides with 4f in the core, our DFT code's charge on the lanthanide was 0.03 to 0.08 e higher than VASP's, and no other element's differed by more."}, "notes": ["Sites are numbered by element in the order of the structure's list, and are given only where an element's atoms differ by 0.05 e or more.", "A Bader charge is not an oxidation state: in a salt it's usually smaller, and in an alloy it also counts how the atoms share the space.", "Our own script averages the atoms' charges, and gives any maximum of the density on a bond between two like atoms of a non-metal or metalloid to those atoms.", "The values leave out spin–orbit coupling.", "The remaining notes are on the crystal's structure and ground state.", "Pr is calculated as trivalent, with its 4f electrons held in the core, so their moment and levels are left out. Its PAW file is pslibrary's, regenerated with an added f projector that was set by agreement with VASP.", "Pr's filled 4f level can really lie above the anions' bands, and narrow the gap greatly.", "The gap in r²SCAN is usually too narrow, unless a real 4f level lies inside it.", "The ground state's values with spin–orbit coupling are our DFT code's without it, plus the changes that VASP finds in r²SCAN, since our DFT code can't add it with our PAW files that hold 4f electrons in the core."], "structure": {"cell": {"a": 8.903, "b": 5.961, "c": 16.915, "beta": 114.52}, "sites": [["Pr", "4e", 0.139, 0.2332, 0.0994], ["I", "4e", 0.07, 0.1865, 0.3501], ["I", "4e", 0.3598, 0.6378, 0.5227], ["I", "4e", 0.4161, 0.5909, 0.8012], ["O", "4e", 0.0606, 0.0507, 0.7046], ["O", "4e", 0.0912, 0.0869, 0.4564], ["O", "4e", 0.0948, 0.61, 0.6699], ["O", "4e", 0.1365, 0.5959, 0.4916], ["O", "4e", 0.3322, 0.5895, 0.8822], ["O", "4e", 0.3425, 0.1831, 0.2549], ["O", "4e", 0.3602, 0.0874, 0.9478], ["O", "4e", 0.3722, 0.5011, 0.1327], ["O", "4e", 0.4045, 0.0302, 0.1195]], "relaxed_in": "r²SCAN", "starting_structure": "a calculated one from the Materials Project"}, "values": {"mean_charges_e": {"Pr": 2.36, "I": 2.72, "O": -1.17}, "charges_of_unlike_sites_e": {"I1": 2.73, "I2": 2.74, "I3": 2.69, "O1": -1.17, "O2": -1.19, "O3": -1.19, "O4": -1.23, "O5": -1.13, "O6": -1.14, "O7": -1.12, "O8": -1.17, "O9": -1.17}, "mean_basin_volumes_Å3": {"Pr": 16.7, "I": 16.5, "O": 15.3}}, "ground_state": {"method": "r²SCAN", "program": "our DFT code", "energy_above_hull_meV_per_atom": 0, "magnetic_order_without_4f_moments": "none"}, "run_times": {"this_property": ["Our DFT code, r²SCAN single point with Bader charges (52 atoms, 60 k-points): 71 s on 16 vCPUs (AMD EPYC)."]}}